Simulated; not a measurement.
{"material": "amorphous Al₅₀Si₃₀Y₂₀ oxide", "nominal_atomic_percent": {"Al": 18.87, "O": 62.26, "Si": 11.32, "Y": 7.55}, "how_its_cells_were_made": "The learned potential PET-MAD-S 1.6 cooled 6 melts of about 98 atoms (starting temperature 3800 to 4400 K) at 84 to 96 K/ps, with its pressure corrected to DFT's, to 45% of their starting temperature, and then to 300 K in a few ps. VASP, in r²SCAN+rVV10 without spin, then relaxed each glass's atoms and volume at 0 K. Springs kept the hot anions from pairing. So fast a quench leaves more disorder than a real glass has, and the composition may really crystallise or unmix.", "cell": "Number 2 of 6. One cell's values scatter about the glass's.", "atoms_in_the_cell": {"Al": 18, "O": 61, "Si": 11, "Y": 8}, "structure": {"method": "A learned potential's quench, last relaxed in r²SCAN+rVV10 by our DFT code.", "cubic_cell_side_angstrom": 10.788, "positions_angstrom": {"Al": [[2.49, 6.18, 10.49], [8.46, 8.91, 6.96], [2.04, 0.7, 10.53], [0.96, 8.35, 6.68], [6.87, 5.3, 6.49], [1.07, 1.72, 7.75], [9.11, 5.34, 0.16], [6.93, 8.83, 4.04], [1.33, 0.29, 4.82], [3.42, 1.86, 3.35], [5.17, 4.88, 10.7], [0.87, 8.58, 9.8], [6.59, 7.73, 1.21], [4.25, 9.75, 4.1], [6.04, 2.68, 8.41], [10.15, 0.33, 0.26], [1.84, 4.45, 2.69], [9.2, 6.93, 5.48]], "O": [[4.01, 8.12, 7.2], [1.63, 8.68, 8.26], [8.41, 4.98, 1.83], [0.73, 10.0, 0.07], [9.6, 6.34, 3.9], [1.42, 5.51, 9.23], [4.12, 5.99, 9.83], [1.69, 3.15, 8.58], [0.02, 4.3, 2.77], [5.78, 10.08, 3.22], [10.55, 0.89, 4.13], [6.63, 4.48, 4.93], [0.23, 4.39, 6.91], [4.89, 3.93, 1.38], [2.26, 5.1, 1.11], [2.79, 4.97, 6.93], [8.29, 6.13, 9.63], [1.99, 7.75, 0.11], [5.59, 0.82, 0.17], [2.73, 0.23, 3.67], [8.57, 10.6, 7.14], [7.98, 8.26, 0.32], [2.05, 2.76, 2.84], [7.65, 1.97, 8.48], [0.08, 9.43, 3.03], [4.83, 1.86, 7.44], [4.05, 6.31, 5.11], [4.44, 0.04, 5.65], [6.71, 4.18, 7.78], [5.91, 6.66, 6.9], [9.04, 0.16, 9.76], [10.11, 1.81, 7.96], [8.85, 3.1, 5.46], [6.56, 1.77, 5.48], [10.06, 8.08, 9.44], [0.56, 1.59, 0.24], [6.8, 7.42, 2.91], [8.56, 5.7, 6.54], [10.02, 8.1, 6.58], [4.73, 1.68, 2.2], [1.41, 1.68, 6.02], [3.36, 8.48, 3.32], [1.59, 9.78, 5.91], [9.26, 0.47, 1.77], [1.51, 6.96, 5.83], [7.31, 2.79, 3.17], [7.88, 8.16, 5.44], [10.33, 6.24, 1.13], [3.25, 10.38, 0.51], [6.17, 6.09, 0.68], [8.25, 10.13, 3.69], [4.13, 2.5, 4.82], [7.6, 8.32, 8.43], [3.12, 2.19, 0.08], [4.7, 9.85, 9.12], [5.4, 8.56, 5.05], [1.95, 0.59, 8.75], [9.76, 3.98, 10.1], [5.42, 3.21, 10.01], [1.98, 4.88, 4.37], [5.39, 8.8, 0.47]], "Si": [[7.4, 2.98, 4.78], [9.75, 10.56, 3.2], [4.81, 7.43, 5.99], [4.76, 10.19, 10.71], [8.81, 0.85, 8.33], [2.56, 5.82, 5.54], [8.54, 7.76, 9.68], [9.81, 5.58, 2.52], [4.96, 1.58, 5.84], [4.64, 2.34, 0.65], [1.53, 4.6, 7.87]], "Y": [[3.25, 10.19, 7.48], [5.37, 7.72, 8.92], [9.02, 3.94, 7.97], [0.16, 3.16, 4.85], [6.41, 5.02, 2.72], [1.03, 3.58, 10.71], [1.95, 9.04, 1.98], [6.92, 0.79, 2.29]]}}, "density": {"method": "The volume that VASP's r²SCAN+rVV10 gave after the learned potential's quench.", "known_error": "It was 4% from the measured density (root mean square) in 45 oxide glasses and dense films.", "g_per_cm3": 3.28}, "thermal_conductivity": {"method": "Calculated by the harmonic theory of Allen and Feldman, in r²SCAN+rVV10 without spin, by our plane-wave PAW DFT code. That relaxed the cell's atoms again at its volume, to 0.003 eV/Å, and found its force constants by perturbation theory, at 500 eV and Γ. They were interpolated to 4×4×4 wavevectors, with the long-ranged forces of the Born charges. A mode's diffusivity sums its couplings to the others by the heat flux, and we gave that sum's delta function a Gaussian's standard deviation of 1.4 meV, which is four spacings of the lower half of the modes. The modes have Bose–Einstein statistics, and the structure is frozen at every temperature. Anharmonicity, the long free paths of sound waves, any electrons' heat and a film's interfaces are left out.", "known_error": "It usually reads low, and it failed its check on films. For about 55 bulk oxide glasses at room temperature, it gave a median 0.8 of the measured value, and 0.65 to 1.1 for eight in ten. About a quarter of those were measured as diffusivities, which we multiplied by our own heat capacities. For 19 oxide and nitride films the median was 0.8 too, but that range was 0.5 to 1.6, and it predicted the changes between one laboratory's films no better than assuming none. In–Zn and In–Ga–Zn oxides read 0.45 to 0.75, and no oxide of Hf or Zr could be checked. Other temperatures are nearly unchecked, and the cold values can be much lower still, as Si₃N₄'s was at 100 K.", "at_300_k_w_per_m_k": 0.932, "along_x_y_and_z_at_300_k_w_per_m_k": [0.873, 0.945, 0.978], "by_temperature_w_per_m_k": {"100 K": 0.442, "150 K": 0.63, "200 K": 0.765, "250 K": 0.861, "300 K": 0.932, "400 K": 1.02, "500 K": 1.08, "600 K": 1.11}}, "dielectric_response": {"method": "Perturbation theory in r²SCAN+rVV10 by our DFT code, on a shifted 2×2×2 mesh, with the ions' part from the harmonic modes at Γ. One soft mode can dominate that part in a cell.", "known_error": "These weren't themselves checked against measurements. In 356 oxide cells both constants were a median 2% above those of a method in VASP, whose static constant erred by about 25% against measured oxides. That one was 1.6 to 1.8 times too high for five of nine films with much La or Zr, and only 0.4 to 0.6 of the four highest measured constants, those of Nb₂O₅, SrTa₂O₆, LaLuO₃ and a bismuth borate.", "electronic_dielectric_constant": 2.78, "static_dielectric_constant": 8.27, "mean_born_charges_e": {"Al": 2.69, "O": -1.83, "Si": 3.13, "Y": 3.56}}, "run_times": ["r²SCAN+rVV10 relaxation, perturbation theory with a field and Allen–Feldman sums in our DFT code (98 atoms): 515 s on 16 vCPUs (AMD EPYC)."]}